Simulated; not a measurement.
{"formula": "HgTe", "space_group": "P3_221", "property": "band gap under pressure", "method": {"name": "r²SCAN+rVV10, from cells of slightly less and more volume with the shape and atoms relaxed, at 0 K", "program": "dft", "known_error": "In our tests of r²SCAN on nine mostly stiff crystals without moments, the gap's dE/d ln V was on average 1.0 eV from the measured one and its dE/dP 7 meV per GPa, though a soft crystal's error per GPa can be many times that."}, "notes": ["The slopes leave out spin–orbit coupling, which can change them.", "The remaining notes are on the crystal's structure and ground state.", "Without spin–orbit coupling, a narrow gap in r²SCAN+rVV10 of a compound of Sb, Te, Hg or Tl can be too wide as well as too narrow."], "caution": "Some of these results are doubtful; see the notes after them.", "structure": {"cell": {"a": 4.558, "c": 10.285}, "sites": [["Hg", "3a", 0.3372, 0, "2/3"], ["Te", "3b", 0.4695, 0, "1/6"]], "relaxed_in": "r²SCAN+rVV10", "starting_structure": "a calculated one from the Materials Project"}, "values": {"gap_slope_with_pressure_meV_per_GPa": null, "gap_slope_with_log_volume_eV": null, "least_direct_gap_slope_with_log_volume_eV": null, "hydrostatic_bulk_modulus_GPa": 26.4}, "measured": ["Measured on HgTe (F-43m): bulk modulus 43.7 GPa (single crystal, 290 K, from measured single-crystal stiffnesses).", "Measured on HgTe (F-43m): bulk modulus 47.59 GPa."], "ground_state": {"method": "r²SCAN+rVV10", "program": "dft", "energy_above_hull_meV_per_atom": 9, "band_gap_eV": 0.69, "band_gap_with_spin_orbit_eV": 0.65, "magnetic_order": "none"}, "notes_on_the_results": {"notes": ["With 2% less and more volume (steps of 0.02 in ln V), and the shape and atoms relaxed, the pressure changes by +0.57 and −0.48 GPa, which is a bulk modulus of 26.4 GPa. Each 1% of volume changes a by 0.41% and c by 0.17%.", "The r²SCAN+rVV10 gap changes by −33 meV when squeezed and by +47 meV when stretched. Those make no single slope. The squeezed side alone gives a dE/d ln V of 1.66 eV and the stretched side 2.33, and neither counts as a result.", "The least direct gap changes by −31 meV when squeezed and by +40 meV when stretched. Those make no single slope. The squeezed side alone gives a dE/d ln V of 1.55 eV and the stretched side 2.02, and neither counts as a result.", "The remaining notes are on the crystal's structure and ground state.", "The crystal lies 9 meV per atom above another structure of this formula, a measured one (COD 1537778) in space group F-43m."]}, "run_times": {"this_property": ["r²SCAN+rVV10 relaxation in a fixed cell, 5 runs (6 atoms, 243 k-points): from 6 s (1 step) to 43 s (5 steps) on 16 vCPUs (AMD EPYC), summing to 1.9 min.", "r²SCAN+rVV10 single point with band energies, 3 runs (6 atoms, 144 k-points, bands at 35 k-points): 11 s each on 4 vCPUs (AMD EPYC), summing to 33 s.", "Together these used 32 vCPU-minutes."]}}